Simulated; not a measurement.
{"formula": "AuI5", "space_group": "C2/c", "property": "Mössbauer parameters", "of": {"nucleus": "197Au"}, "method": {"name": "r²SCAN+rVV10", "program": "dft", "known_error": "Those of linear gold(I) were 11 to 38% too small, and those of square-planar gold(III) up to 1.9 mm/s off, most of all where the measured one is near zero."}, "notes": ["Spin–orbit coupling is left out, which can move the gradients at and beside Au and I. In our tests it moved some heavy elements' by next to nothing, and Bi's in Bi₂Se₃ by over half.", "Where the asymmetry is near 1, the signs and Vzz's axis say little.", "The remaining notes are on the crystal's structure and ground state.", "With spin–orbit coupling a gap in r²SCAN+rVV10 is usually too narrow, so it needn't be nearer the real one than the gap without."], "caution": "The crystal's structure or ground state is in some doubt; see the notes after the results.", "structure": {"cell": {"a": 17.053, "b": 4.39, "c": 13.135, "beta": 108.17}, "sites": [["Au", "4c", 0.25, 0.25, 0], ["I", "4e", 0, -0.0024, 0.25], ["I", "8f", 0.1111, 0.38, 0.0408], ["I", "8f", 0.1797, 0.0324, 0.3151]], "relaxed_in": "r²SCAN+rVV10", "starting_structure": "a guess, made by putting other elements into another crystal's structure, and relaxing or resizing it with learned potentials"}, "values": {"sites": {"Au": {"isomer_shift_mm_per_s": null, "quadrupole_splitting_mm_per_s": 1.2, "Vzz_1e21_V_per_m2": 9.8, "asymmetry": 0.99}}}, "ground_state": {"method": "r²SCAN+rVV10", "program": "dft", "energy_above_hull_meV_per_atom": null, "magnetic_order": "none"}, "notes_on_the_results": {"notes": ["The parameters are for atoms at rest. Velocities are for the γ ray of 77.3 keV. The splitting has the sign of eQVzz, for the ground level's tabulated quadrupole moment Q of +547 mb (Stone, IAEA, INDC(NDS)-0833, 2021).", "At Au the isomer shift comes out as +0.89 mm/s.", "At Au the asymmetry is so near 1 that the quadrupole splitting and Vzz have no sign.", "By Löwdin's projections in the DFT code, Au's d orbitals hold 9.53 electrons, and dxy + dx²−y² − (dxz + dyz)/2 − dz² is +0.20, with z along the axis of Vzz. These counts move charge from anions to cations, so they compare only between sites with like neighbours, and to about 0.03 electron. A positive imbalance makes Vzz more positive, but uneven p orbitals, which aren't counted, often outweigh it.", "The isomer shift is against a source in Pt, from the density at the nucleus by a straight line that is fitted to the measured shifts of 12 sites. It misses those by nearly a fifth of their range, so the shift isn't given as a value.", "The remaining notes are on the crystal's structure and ground state.", "Learned potentials relaxed some other structures of this formula and put them higher, and DFT didn't calculate them, so one may still be lower.", "In our tests on compounds of Rh, Ir, Pd, Pt or Au with oxygen or a halogen, so narrow a gap in r²SCAN+rVV10 was typically 45 to 65% narrower than HSE06's, which may itself be too wide.", "We don't give the energy above the hull, which is in doubt."]}, "run_times": {"this_property": ["r²SCAN+rVV10 single point with electric field gradients (12 atoms, 96 k-points): 56 s on 4 vCPUs (Intel Xeon).", "r²SCAN+rVV10 single point (12 atoms, 96 k-points): 38 s on 16 vCPUs (Intel Xeon).", "Together these used 14 vCPU-minutes."]}}